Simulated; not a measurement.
{"step": "RuCl4* → RuCl3* + Cl*", "covered_by": "H*, 12 in the cell, or 11.8 a nm²", "face": "Ru(0001)", "about": "Part of a network of reactions for the thermal atomic layer deposition of Ru on itself. The slab was cut from the crystal at rev-vdW-DF2's lattice (a = 2.711, c = 4.276 Å), and is 6.4 Å thick, with its lowest 50% of atoms held. In rev-vdW-DF2's tests of this slab with Cl, CO and an adatom, a finer k-mesh than the energies' moved an energy of adsorption by up to 0.01 eV (0.5%), a wider cell (where the site was the same) by 0.01 eV (0.6%), and more held layers by 0.07 eV (3.3%), where the percentages are of those energies' mean size.", "method": "Plane-wave PAW DFT in our DFT code. rev-vdW-DF2 made the structures and vibrations, from starts that learned potentials proposed, and r²SCAN+rVV10, optB88-vdW and RPBE are single points on those structures. optB88-vdW is close kin to rev-vdW-DF2, so their agreement shows little. RPBE has no dispersion, so it binds large fragments too weakly, to the slab and to each other. A star marks what is adsorbed. Energies are electronic, with no zero-point energy unless they say so. PET-MAD ran with D3 dispersion. The slab is Ru64, with its lowest 32 atoms held, in a cell of 1.02 nm² by 25 Å, with a dipole correction. Its k-mesh is 2×2 shifted for structures and 3×3 shifted for energies, which are extrapolated from a Gaussian smearing of 0.2 eV. Each energy had a search for lower electronic states. rev-vdW-DF2's also tested for a magnet, and the other methods have spin only where it found one. In a bond or a structure the slab's atoms are marked (s) and the layer's (l), and z is from the slab's highest atom under the layer alone. Atoms count as bonded within 1.22 times the sum of their covalent radii plus 0.1 Å, and hollows of different stacking aren't told apart. Wavenumbers are with the slab held still, so by the reduced mass the stretch of a bond to one of its atoms is too low, by up to about half where that atom is much the lighter. The layer is held still too, so the stretch of a heavy atom's bond to one of its light atoms can be several times too low. The layer's copies are spectators, and whatever the equation names is added to them. Every structure has that same count, which stay whole on the slab but are arranged anew, and its energy is taken against the layer alone, as its own search arranged it, which needn't be the lowest way. What is added can squeeze the spectators into the rest of a small cell, which can cost more than on a wide face at this coverage. Only a metal atom that is added, bare or in a complex, may bond to spectators, and not if one of its ligands is their like. Any other bond to one counts as another species, and so as another step. Whether such a layer would form, or last at a process's temperature, isn't tested here. Each reactant and product is at its lowest found, in a cell of its own with the whole layer. But RuCl4* was sought by landing the free molecule, so a lower form may lie behind a barrier. A path may pass through such a form, and the values still count from the given one.", "the_layer_alone_in_rev-vdW-DF2": {"copies_by_their_bonds": {"H to 3 Ru": 12}}, "search": "The learned potential PET-MAD began 18 scans and 40 guesses with the bonds half made, tried tops in 64 further arrangements of the spectators, and refined the lowest. DFT tried 4 of its lowest paths, and a lower one may exist. Moves between sites, of the spectators too, are taken to be faster than the step.", "known_errors": ["Against 15 barriers of small molecules on Ru, Rh, Ir and NiAl, derived from measurements (three are those of functionals that match molecular beams, one of them RPBE), the mean absolute error was 0.41 eV (46% of the mean size) in rev-vdW-DF2, 0.50 (55%) in r²SCAN+rVV10, 0.35 (39%) in optB88-vdW and 0.16 (18%) in RPBE. On average rev-vdW-DF2 put the 7 from the gas 0.56 eV (77%) too low, the 5 splittings on the surface 0.29 eV (31%) too low and the 3 recombinations 0.28 eV (22%) too high. In rev-vdW-DF2, 29 differences between them of over 0.2 eV (0.87 on average) were 58% off, and 86% had the right sign. So rev-vdW-DF2 missed our pass mark (0.2 eV and 25%, with differences under 50% off and 85% right in sign). RPBE met it. Trends between faces are barely tested. No measured case had a halogen, a precursor or a large ligand, or was on Mo or a silicide.", "In all 26 whole reactions that were checked against tabulated enthalpies (of metal halides, carbonyls and RuO₄), all four methods put the way from the gaseous precursor to the film too far uphill, by a mean 1.6 to 1.9 eV a molecule (47% to 57% of the mean size). Their spread doesn't show this error, and how it's shared among the steps is unknown.", "That check is of clean faces. Among spectators only two values were checked, water's binding among O on Ru and CO's barrier to burning among O on Rh (with 0.44 of a layer, against the measured 0.5), and the mean absolute error was 0.18 eV (20% of the mean size) in rev-vdW-DF2, 0.33 (37%) in r²SCAN+rVV10, 0.18 (21%) in optB88-vdW and 0.27 (30%) in RPBE. These are too few for a pass.", "A lower arrangement may exist. A fragment that is no step's reactant has seldom had such a start.", "Of 161 random states and tops on covered faces, a search twice as long from another seed found one lower by over 0.1 eV for 29 (18%), by 1.12 eV at most, and only a higher one for 25. It found one for 1 of the 2 that had none.", "In 14 random cases with no spin in the narrower cells, VASP's r²SCAN+rVV10 gave the saddles' heights over their two ends within 0.008 eV of this program's on average (1.0% of their mean size), and 0.04 eV at worst."], "outcome": "The top is a saddle that was converged on DFT's forces, with a negative curvature along its mode. DFT relaxations from its two sides gave the structures before and after it. Those could stop at 0.05 eV/Å, so either may be a shelf and no true minimum.", "top_above_the_reactants_eV": {"covered": {"rev-vdW-DF2": 0.29, "r²SCAN+rVV10": 0.41, "optB88-vdW": 0.27, "RPBE": 0.1, "range": "0.31 eV, 116% of their mean size (0.14 eV without RPBE)"}, "clean": {"rev-vdW-DF2": 0.25, "r²SCAN+rVV10": 0.3, "optB88-vdW": 0.27, "RPBE": 0.28}}, "top_above_the_free_molecule_eV": {"covered": {"rev-vdW-DF2": -3.72, "r²SCAN+rVV10": -4.04, "optB88-vdW": -3.65, "RPBE": -1.53, "range": "2.51 eV, 78% of their mean size (0.39 eV without RPBE)", "signs": "agree"}, "clean": {"rev-vdW-DF2": -5.91, "r²SCAN+rVV10": -6.44, "optB88-vdW": -5.77, "RPBE": -3.63}}, "rise_of_the_top_from_the_clean_face_eV": {"rev-vdW-DF2": 2.2, "r²SCAN+rVV10": 2.4, "optB88-vdW": 2.12, "RPBE": 2.09, "range": "0.31 eV, 14% of their mean size (0.28 eV without RPBE)", "signs": "agree"}, "entrance": "PET-MAD pressed the molecule through the layer onto the slab and lifted it off in several ways, and DFT relaxed only the highest point of the lowest one or two, with the height of its centre held and springs that keep its bonds from stretching far, which can raise it. A point whose layer then moved by over 0.8 Å is passed over, so the easiest way in may be lower. It lay 2.7 Å from the slab, and at -0.75 eV against the free molecule in rev-vdW-DF2. So no clear barrier over the gas was seen, but the potential may hide one further in. In rev-vdW-DF2 it takes 0.8 eV/Å to hold it there, so it's on a steep slope, and the top lies elsewhere.", "rates": {"about": "By transition-state theory, at kT/h over the highest in free energy of the top and the two sides, with no tunnelling, diffusion or count of equivalent paths. Where two fragments meet, a constant is per site, and is to be multiplied by both coverages. The adsorbate's atoms vibrate harmonically on a rigid slab, with imaginary modes and those under 50 cm⁻¹ raised to that, which understates the entropy of what is loosely bound. They leave out the layer's own vibrations and the entropy of its arrangements. The products apart have no energy here, so no rise to them is counted.", "°C": [200, 300, 400], "forward": {"rev-vdW-DF2_zero_point_change_to_the_top_eV": -0.02, "rev-vdW-DF2_prefactor_over_the_top_at_300_°C_per_s": "8.6e+12", "log10_rate_constant_per_s": {"rev-vdW-DF2": [10.0, 10.5, 10.9], "r²SCAN+rVV10": [8.7, 9.5, 10.0], "optB88-vdW": [10.2, 10.7, 11.1], "RPBE": [12.0, 12.2, 12.3], "range": [3.3, 2.7, 2.3], "range_without_RPBE": [1.5, 1.2, 1.1]}}, "from_the_gas": {"about": "Of an ideal gas that is trapped at every collision, and then either leaves or takes this step, on 15 sites a nm². It assumes a free way to where the path begins, which may be a ready hole in the layer, so the real chance may be orders of magnitude lower.", "collisions_per_site_and_s_at_10_Pa": [5200.0, 4700.0, 4300.0], "log10_chance_per_collision_if_the_way_in_is_free": {"rev-vdW-DF2": [0.0, 0.0, 0.0], "r²SCAN+rVV10": [0.0, 0.0, 0.0], "optB88-vdW": [0.0, 0.0, 0.0], "RPBE": [0.0, 0.0, 0.0], "range": [0.0, 0.0, 0.0], "range_without_RPBE": [0.0, 0.0, 0.0]}}}, "in_rev-vdW-DF2": {"apart": {"RuCl4*": "Ru to 1 Ru; Cl to 1 Ru (×2); Cl to 2 Ru (×2)"}, "along_the_path": {"before": {"eV_against_the_top_on_the_structures_mesh": -0.16, "parting_Ru1–Cl3_Å": 2.38, "bonded": "Ru to 3 Ru; Cl to 1 Ru; Cl to 2 Ru; Cl to 3 Ru"}, "top": {"eV_against_the_top_on_the_structures_mesh": 0.0, "parting_Ru1–Cl3_Å": 3.06, "bonded": "Ru to 3 Ru; Cl to 1 Ru (×2); Cl to 2 Ru"}, "after": {"eV_against_the_top_on_the_structures_mesh": -0.16, "parting_Ru1–Cl3_Å": 3.83, "bonded": "Ru to 3 Ru; Cl to 1 Ru (×2); Cl to 3 Ru"}}, "at_the_top": {"bonds_to_the_slab_Å": {"Ru1–Ru(s)": [2.49, 2.66, 3.05], "Cl2–Ru(s)": [2.55], "Cl3–Ru(s)": [2.46, 2.5], "Cl4–Ru(s)": [2.57]}, "own_bonds_Å": {"Ru1–Cl2": 2.38, "Ru1–Cl4": 2.34, "Ru1–Cl5": 2.25}, "bader_charge_e": -0.97, "bader_charges_e": {"Ru1": 0.64, "Cl2": -0.42, "Cl3": -0.41, "Cl4": -0.37, "Cl5": -0.41}, "work_function_eV": {"the_layer_alone": 5.26, "with_it": 5.62}, "wavenumbers_cm-1": "80i 46 62 74 91 124 137 150 160 165 180 233 266 285 357", "to_the_nearest_spectators_Å": ["Cl3–H(l) 2.62", "Cl4–H(l) 2.69", "Cl2–H(l) 2.77"], "structure_Å": "Ru1 0.00 0.00 2.13; Cl2 -1.81 1.53 2.30; Cl3 -1.45 -2.70 2.09; Cl4 1.54 1.73 2.41; Cl5 1.33 -1.33 3.37; Ru(s) -1.46 -0.16 -0.09; Ru(s) -0.15 2.14 -0.04; Ru(s) 1.16 -0.19 -0.06; Ru(s) -2.84 2.14 0.05; Ru(s) -2.82 -2.53 0.01; Ru(s) -0.18 -2.52 -0.01; Ru(s) 2.52 2.14 0.07; H(l) -2.91 -0.85 0.94; H(l) 2.55 3.81 1.01; H(l) -4.28 1.36 1.04"}}, "notes": ["Each method takes the free molecule at its own lowest spin, with 0 unpaired electrons in rev-vdW-DF2, but 4 in r²SCAN+rVV10. On the surface they all began from rev-vdW-DF2's spin, so one that favours another may bind it too weakly, by up to several tenths of an eV."], "doubts": ["Some of these results are doubtful; see the notes after them."], "notes_on_the_results": {"doubts": ["On PET-MAD 47 of 112 starts of RuCl4* on the clean face broke up, so it may split as it lands. Its state is only the lowest that stayed whole."]}, "run_times": ["a search for a fragment's layers with the learned potential PET-MAD (88 atoms): 776 s on 16 vCPUs (AMD EPYC).", "anneals by molecular dynamics, and relaxations with a learned potential, and not DFT (76 atoms): 118 s on one shared H100.", "relaxations with a learned potential, and not DFT (76 atoms): 1 s on one shared H100.", "rev-vdW-DF2 relaxation of a slab in our DFT code, 4 runs (76 atoms): 24 to 34 s each on 16 vCPUs (AMD EPYC).", "rev-vdW-DF2 single point on a slab in our DFT code, with a search for lower electronic states, 4 runs (76 to 81 atoms): 15 to 337 s each on 16 vCPUs (AMD EPYC, Intel Xeon).", "a search for a fragment's poses with the learned potential PET-MAD (69 atoms): 851 s on 16 vCPUs (AMD EPYC).", "a search for a step's saddles with the learned potential PET-MAD, 2 runs (69 to 81 atoms): 719 to 982 s each on 16 vCPUs (AMD EPYC).", "a search for a fragment's poses among spectators with the learned potential PET-MAD (81 atoms): 475 s on 16 vCPUs (AMD EPYC).", "rev-vdW-DF2 search for a saddle and its ends in our DFT code, with the learned potential PET-MAD choosing the steps (81 atoms): 1,566 s on 16 vCPUs (AMD EPYC).", "r²SCAN+rVV10 single point on a slab in our DFT code, with a search for lower electronic states, 2 runs (76 to 81 atoms): 146 to 383 s each on 16 vCPUs (AMD EPYC, Intel Xeon).", "optB88-vdW single point on a slab in our DFT code, with a search for lower electronic states, 2 runs (76 to 81 atoms): 32 to 133 s each on 16 vCPUs (AMD EPYC, Intel Xeon).", "RPBE single point on a slab in our DFT code, with a search for lower electronic states, 2 runs (76 to 81 atoms): 27 to 75 s each on 16 vCPUs (AMD EPYC, Intel Xeon).", "rev-vdW-DF2 force constants of an adsorbate by finite differences in our DFT code (81 atoms): 406 s on 16 vCPUs (AMD EPYC)."]}